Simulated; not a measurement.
{"material": "amorphous SiO₂/largely crystalline HfO₂ with an oxide layer of 75% Pa and 25% Ga", "family": "dipole layers between amorphous silica and largely crystalline hafnia", "design": {"dopant": "Pa", "codopant": "Ga", "share": 25}, "added_cations_1e14_per_cm2": {"Ga": 1.81, "Pa": 5.44}, "method": "Learned potentials made this structure. NEP89 quenched the two films, and PET-MAD relaxed them, and then, with every mass set to 25 u, melted the middle of the stack at 5000 K, held it at 3200 K for 4.5 ps, cooled it to 1400 K in 9 ps and then to 100 K, and relaxed it. r²SCAN at 500 eV (PAW, Γ point, dipole correction) then relaxed it for up to 12 steps, towards 0.12 eV/Å. Atoms tagged 0 stayed where the potentials put them, and those tagged 2 moved as one body. The undoped stacks' and crystalline oxides' values were calculated beforehand in the DFT code, with the same PAW files. A threshold shift is the vacuum step of a blank, which is the same stack with a layer of HfO₂, less this stack's.", "check_against_measurements": "This method missed its check: for six elements, differences between mean shifts were 0.32 V off, where 0.25 was allowed and predicting no change gives 0.44. That supports a large change's direction, and not its size. The other quantities are unchecked. No measured shift was compared for Ga. No measured shift was compared for Pa.", "limits": "There is no silicon channel, gate metal or fixed charge, and the layer was put at the interface by hand. The potentials have no explicit long-range electrostatics. PET-MAD's energies favour large dipoles more than r²SCAN's do, so it probably exaggerates differences between layers. The slab's free faces can set its gap. The melt's height is fixed by an assumed volume for each oxide, which the added thickness mostly repeats.", "note": "This is one small glass. Its step scatters from glass to glass by 0.6 to 1.2 V, depending on the layer, so only the mean of many is a prediction. A state's shares are as the DFT code divides it among the atoms, and another division would give other shares.", "zero_of_the_shifts": "The blank only adds HfO₂ to HfO₂, which should shift nothing, yet its vacuum step lies 0.26 ± 0.05 V from that of the stack with no layer, for an unknown cause. So the zero of these shifts is unsure by about that much, and those from the blank were mostly more negative than the measured ones. This layer's mean shift is negative from the blank and positive from the stack with no layer, so the calculation doesn't show which way it moves a threshold.", "threshold_shift_of_all_cells_V": {"mean": -0.136, "standard_error": 0.065, "cells": 128, "mean_from_the_stack_with_no_layer": 0.129}, "r2SCAN": {"vacuum_step_hafnia_less_silica_eV": -1.105, "slab_gap_eV": 2.662, "highest_filled_state_shares": {"O": 0.95, "Si": 0.0, "Hf": 0.05, "Pa": 0.0, "Ga": 0.0}, "lowest_empty_state_shares": {"O": 0.11, "Si": 0.0, "Hf": 0.0, "Pa": 0.89, "Ga": 0.0}, "threshold_shift_V": -0.539, "largest_force_left_eV_per_angstrom": 0.119, "dopants": {"Ga": {"effective_coordination_number": 3.8, "oxygen_bond_angstrom": 1.835, "share_of_its_oxygens_on_Si": 0.62, "share_of_its_oxygens_on_Hf": 0.25}, "Pa": {"effective_coordination_number": 5.26, "oxygen_bond_angstrom": 2.167, "share_of_its_oxygens_on_Si": 0.37, "share_of_its_oxygens_on_Hf": 0.44}}, "Si_O_Si_bridges": 40, "oxygens_on_one_Si": 16, "O_O_bonds": 0}, "structure_from_the_learned_potentials": {"cell_angstrom": [10.5, 10.5, 29.0], "elements": "O O O O O O Si Si Si O O O Si O Si Si Si Si O O O O O Si O O O Si O O Si O O O Si O O O Si O O Si O O O O O Si Si O Si O O O O O Si O O Si O Si O Si Si Si O O Si O O O O Hf Hf O Hf Hf O O Hf O O O Hf O O O O O O O Hf O Hf O O O O O Hf Hf O O O Hf Hf Hf O Hf O Hf O O O Hf O Hf O O O O O Hf O O O O O Hf O O Hf O Hf O O O Hf O O Hf Hf O O O Pa Pa O O O Pa O O O O Ga O O Pa O O O Ga O Pa Pa O O O", "tags": "11001100000011010001100001110101101101101100000100001011100001010101011112222112122221212122212121222122211211112112121221211112221211111111221211111111111111111111111111", "positions_angstrom": [[1.403, 3.851, 11.053], [3.322, 5.55, 10.68], [2.245, 6.961, 5.808], [9.739, 0.756, 5.021], [0.964, 1.315, 10.938], [7.696, 10.015, 9.208], [4.377, 3.445, 6.589], [8.325, 4.834, 6.369], [2.793, 5.748, 6.736], [3.972, 4.904, 5.957], [1.731, 2.239, 8.659], [9.006, 8.667, 5.349], [7.713, 1.024, 15.259], [8.911, 0.786, 16.283], [6.05, 4.673, 8.597], [8.948, 9.764, 10.228], [5.438, 9.182, 6.425], [8.047, 7.608, 6.146], [8.058, 1.578, 6.792], [2.928, 9.831, 11.75], [4.0, 7.994, 10.21], [2.16, 9.079, 7.558], [0.265, 2.458, 6.598], [9.608, 6.411, 8.38], [4.755, 3.789, 8.149], [7.223, 4.006, 9.553], [2.113, 5.103, 13.194], [9.316, 0.66, 12.769], [3.973, 8.956, 5.75], [8.693, 4.133, 11.714], [6.451, 1.424, 6.669], [3.969, 3.056, 14.902], [3.784, 3.359, 12.209], [10.213, 9.863, 7.228], [8.737, 4.244, 10.112], [9.878, 3.155, 9.618], [1.187, 9.284, 5.151], [5.528, 6.007, 9.32], [4.314, 9.247, 11.212], [9.506, 5.06, 7.482], [9.286, 5.794, 9.841], [2.742, 4.512, 11.76], [5.422, 9.258, 8.068], [1.712, 4.614, 7.208], [3.032, 2.526, 6.475], [6.487, 8.022, 6.019], [5.645, 2.652, 5.957], [4.008, 6.536, 9.555], [9.346, 2.083, 5.932], [3.34, 6.514, 8.048], [2.411, 8.58, 6.022], [6.914, 4.845, 7.216], [9.822, 2.141, 13.184], [8.411, 7.38, 7.755], [10.458, 9.47, 9.593], [8.828, 0.555, 11.228], [0.869, 2.593, 10.038], [0.404, 7.352, 8.151], [8.251, 6.157, 5.432], [1.647, 2.975, 7.23], [6.047, 0.08, 5.866], [2.554, 5.912, 14.662], [5.942, 1.275, 8.202], [3.711, 2.315, 13.481], [10.173, 9.781, 5.607], [6.108, 10.364, 9.036], [8.738, 3.546, 5.448], [5.672, 4.022, 17.125], [0.667, 8.96, 8.172], [5.237, 10.333, 10.388], [0.021, 10.073, 12.959], [10.181, 3.422, 15.508], [4.129, 6.132, 14.406], [2.169, 4.345, 22.447], [9.166, 4.339, 22.453], [0.417, 0.204, 22.155], [0.422, 6.929, 23.548], [7.639, 2.866, 19.812], [9.0, 6.211, 17.052], [7.42, 5.454, 22.168], [7.799, 7.81, 16.49], [7.42, 0.205, 22.162], [5.671, 5.785, 23.979], [0.401, 2.926, 21.964], [3.918, 1.676, 23.548], [9.138, 9.588, 20.209], [2.167, 0.536, 23.965], [4.001, 5.132, 18.974], [5.666, 2.973, 23.932], [2.061, 9.357, 20.346], [2.177, 8.229, 23.911], [3.936, 8.178, 21.96], [0.413, 1.677, 23.547], [2.466, 1.526, 20.013], [3.927, 6.931, 23.547], [6.564, 6.108, 15.955], [9.172, 8.226, 23.925], [1.003, 0.046, 15.576], [2.173, 5.789, 23.971], [2.16, 2.975, 23.914], [5.672, 9.59, 22.443], [9.61, 5.491, 18.895], [9.168, 0.531, 23.973], [3.921, 0.205, 22.153], [5.677, 8.227, 23.923], [7.378, 8.452, 19.781], [5.172, 5.987, 17.611], [5.672, 4.34, 22.456], [0.957, 6.592, 18.85], [0.736, 2.591, 19.787], [2.089, 4.117, 20.321], [2.226, 5.178, 17.911], [5.663, 0.53, 23.971], [0.282, 9.232, 17.982], [0.466, 4.075, 18.262], [7.416, 1.677, 23.555], [4.727, 1.513, 18.863], [9.168, 9.59, 22.446], [5.802, 3.737, 20.299], [9.175, 5.783, 23.977], [3.926, 2.926, 21.967], [9.419, 1.697, 19.926], [3.924, 5.453, 22.163], [0.368, 8.348, 19.758], [5.65, 9.525, 20.252], [8.042, 0.317, 13.786], [3.379, 9.416, 18.006], [9.159, 2.974, 23.931], [7.414, 2.924, 21.97], [2.17, 9.595, 22.44], [9.222, 4.21, 20.399], [0.418, 5.451, 22.162], [3.751, 10.34, 19.658], [0.512, 1.467, 17.949], [9.165, 0.401, 18.289], [8.065, 4.149, 18.253], [3.422, 6.776, 17.118], [7.328, 2.614, 15.146], [5.195, 9.86, 14.185], [1.678, 7.262, 14.923], [0.416, 8.176, 21.962], [7.424, 6.931, 23.554], [3.887, 3.184, 19.806], [7.426, 8.175, 21.965], [2.071, 4.887, 15.855], [3.625, 9.176, 15.032], [2.08, 8.875, 16.394], [8.779, 7.619, 13.084], [6.234, 0.446, 15.702], [4.755, 1.114, 13.342], [6.976, 6.624, 12.911], [1.341, 2.017, 16.07], [6.508, 7.154, 18.467], [10.311, 6.242, 12.616], [2.161, 1.73, 13.591], [9.04, 7.133, 19.858], [5.793, 6.74, 14.266], [9.146, 8.098, 15.093], [6.444, 8.388, 14.985], [10.185, 4.232, 13.166], [7.419, 1.457, 18.455], [3.229, 0.944, 16.383], [5.217, 8.804, 12.495], [1.599, 0.362, 12.342], [8.627, 8.462, 11.153], [8.173, 4.32, 16.129], [4.844, 2.162, 16.715], [8.648, 5.236, 14.34], [7.92, 9.214, 17.935], [2.957, 3.186, 17.749]]}, "structure_after_r2SCAN": {"cell_angstrom": [10.5, 10.5, 29.0], "elements": "O O O O O O Si Si Si O O O Si O Si Si Si Si O O O O O Si O O O Si O O Si O O O Si O O O Si O O Si O O O O O Si Si O Si O O O O O Si O O Si O Si O Si Si Si O O Si O O O O Hf Hf O Hf Hf O O Hf O O O Hf O O O O O O O Hf O Hf O O O O O Hf Hf O O O Hf Hf Hf O Hf O Hf O O O Hf O Hf O O O O O Hf O O O O O Hf O O Hf O Hf O O O Hf O O Hf Hf O O O Pa Pa O O O Pa O O O O Ga O O Pa O O O Ga O Pa Pa O O O", "tags": "11001100000011010001100001110101101101101100000100001011100001010101011112222112122221212122212121222122211211112112121221211112221211111111221211111111111111111111111111", "positions_angstrom": [[1.502, 3.778, 11.043], [3.355, 5.541, 10.643], [2.245, 6.961, 5.808], [9.739, 0.756, 5.021], [0.967, 1.271, 10.9], [7.727, 10.008, 9.116], [4.377, 3.445, 6.589], [8.325, 4.834, 6.369], [2.793, 5.748, 6.736], [3.972, 4.904, 5.957], [1.731, 2.239, 8.659], [9.006, 8.667, 5.349], [7.911, 0.948, 15.176], [9.163, 0.755, 16.131], [6.05, 4.673, 8.597], [8.949, 9.725, 10.154], [5.438, 9.182, 6.425], [8.047, 7.608, 6.146], [8.058, 1.578, 6.792], [3.019, 9.85, 11.735], [4.007, 8.001, 10.179], [2.16, 9.079, 7.558], [0.265, 2.458, 6.598], [9.608, 6.411, 8.38], [4.755, 3.789, 8.149], [7.232, 4.009, 9.559], [2.246, 4.981, 13.175], [9.371, 0.533, 12.684], [3.973, 8.956, 5.75], [8.785, 4.116, 11.715], [6.451, 1.424, 6.669], [4.05, 3.008, 14.842], [3.951, 3.338, 12.111], [10.213, 9.863, 7.228], [8.751, 4.229, 10.113], [9.909, 3.157, 9.61], [1.187, 9.284, 5.151], [5.553, 6.021, 9.306], [4.377, 9.236, 11.174], [9.506, 5.06, 7.482], [9.278, 5.792, 9.84], [2.858, 4.467, 11.713], [5.422, 9.258, 8.068], [1.712, 4.614, 7.208], [3.032, 2.526, 6.475], [6.487, 8.022, 6.019], [5.645, 2.652, 5.957], [4.031, 6.544, 9.532], [9.346, 2.083, 5.932], [3.34, 6.514, 8.048], [2.411, 8.58, 6.022], [6.914, 4.845, 7.216], [9.884, 2.011, 13.08], [8.411, 7.38, 7.755], [10.488, 9.478, 9.582], [8.82, 0.492, 11.169], [0.887, 2.563, 10.022], [0.404, 7.352, 8.151], [8.251, 6.157, 5.432], [1.647, 2.975, 7.23], [6.047, 0.08, 5.866], [2.741, 5.822, 14.615], [5.942, 1.275, 8.202], [3.859, 2.299, 13.384], [10.173, 9.781, 5.607], [6.136, 10.362, 9.011], [8.738, 3.546, 5.448], [6.046, 3.899, 16.997], [0.667, 8.96, 8.172], [5.302, 10.334, 10.382], [0.091, 9.973, 12.849], [10.389, 3.41, 15.272], [4.292, 5.987, 14.212], [2.56, 4.255, 22.244], [9.557, 4.249, 22.25], [0.808, 0.114, 21.952], [0.814, 6.838, 23.346], [8.017, 2.771, 19.63], [9.227, 6.138, 16.849], [7.812, 5.364, 21.965], [7.994, 7.749, 16.301], [7.812, 0.115, 21.959], [6.063, 5.695, 23.776], [0.793, 2.835, 21.761], [4.31, 1.586, 23.345], [9.532, 9.498, 20.001], [2.558, 0.446, 23.762], [4.383, 5.037, 18.865], [6.057, 2.883, 23.73], [2.443, 9.256, 20.138], [2.569, 8.138, 23.708], [4.328, 8.088, 21.757], [0.805, 1.587, 23.344], [2.828, 1.438, 19.825], [4.318, 6.84, 23.345], [6.81, 5.971, 15.762], [9.564, 8.136, 23.722], [1.273, 0.164, 15.448], [2.564, 5.699, 23.768], [2.552, 2.885, 23.711], [6.064, 9.5, 22.241], [9.952, 5.405, 18.658], [9.56, 0.44, 23.77], [4.313, 0.115, 21.95], [6.068, 8.137, 23.72], [7.752, 8.357, 19.587], [5.512, 5.87, 17.486], [6.063, 4.25, 22.253], [1.291, 6.5, 18.694], [1.094, 2.508, 19.613], [2.457, 4.045, 20.096], [2.586, 5.122, 17.848], [6.055, 0.44, 23.768], [0.701, 9.156, 17.795], [0.831, 3.975, 18.054], [7.808, 1.586, 23.352], [5.074, 1.424, 18.653], [9.559, 9.5, 22.243], [6.19, 3.638, 20.1], [9.567, 5.693, 23.774], [4.318, 2.836, 21.764], [9.785, 1.611, 19.759], [4.316, 5.362, 21.96], [0.732, 8.255, 19.592], [6.029, 9.435, 20.054], [8.094, 0.219, 13.701], [3.785, 9.295, 17.801], [9.551, 2.884, 23.728], [7.806, 2.833, 21.767], [2.562, 9.504, 22.237], [9.603, 4.139, 20.183], [0.81, 5.361, 21.959], [4.134, 10.22, 19.456], [0.84, 1.406, 17.781], [9.508, 0.328, 18.122], [8.487, 3.982, 18.014], [3.786, 6.613, 16.95], [7.483, 2.528, 15.05], [5.432, 9.827, 14.057], [1.942, 7.204, 14.921], [0.808, 8.086, 21.76], [7.816, 6.84, 23.352], [4.27, 3.079, 19.641], [7.818, 8.085, 21.762], [2.261, 4.783, 15.789], [3.749, 9.236, 14.758], [2.362, 8.964, 16.233], [9.003, 7.281, 12.791], [6.463, 0.348, 15.676], [4.944, 1.126, 13.318], [7.083, 6.624, 12.835], [1.675, 2.112, 15.984], [6.84, 7.078, 18.293], [10.6, 6.055, 12.396], [2.288, 1.759, 13.46], [9.399, 7.035, 19.646], [5.898, 6.715, 14.177], [9.134, 8.041, 14.76], [6.384, 8.3, 15.072], [10.399, 4.044, 13.078], [7.749, 1.309, 18.359], [3.48, 0.887, 16.299], [5.322, 8.748, 12.41], [1.653, 0.342, 12.3], [8.639, 8.407, 11.041], [8.366, 4.28, 15.942], [5.145, 2.067, 16.543], [8.924, 5.206, 14.128], [8.31, 9.108, 17.74], [3.327, 3.119, 17.566]]}, "run_times": ["melt and quench of 2 cells with the learned potential PET-MAD, 64 runs (170 atoms): 2,707 to 6,638 s each on 4 vCPUs (AMD EPYC, Intel Xeon).", "r²SCAN relaxation, 128 runs (170 atoms): 291 to 1,567 s each on 16 vCPUs (AMD EPYC, Intel Xeon).", "HSE06 single point, 4 runs (170 atoms): 476 to 1,054 s each on 16 vCPUs (AMD EPYC, Intel Xeon)."]}